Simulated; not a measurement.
{"property": "XPS core-level shifts at a defect", "host": "wurtzite AlN", "formula": "AlN", "space_group": "P6_3mc", "defect": "C on a site of N next to an interstitial H", "symbol": "C_N–H_i(0)", "charge": 0, "series": ["Core-level shifts of C in wurtzite AlN", "Core-level shifts of the host's atoms around a guest on a site of N next to an interstitial H in wurtzite AlN"], "method": "Every value is calculated by DFT, and not measured, in the plane-wave PAW program VASP 6.6.1. The cell has 160 sites, on a lattice from r²SCAN in our DFT code, with one mean-value k-point, a cutoff of 410 eV and the PAW files Al_GW, C, H and N. The start is the lowest state of this charge in an earlier search of many sites, shapes and spins, in r²SCAN and HSE06. Its relaxation is in the meta-GGA r²SCAN, as a closed shell. That state's bonds, charges and core levels are used to choose at most three atoms, within 5.5 Å of the defect. On that structure, r²SCAN, the screened hybrid HSE06 and the GGA PBEsol give each one's binding energy as the difference of two total energies (ΔSCF), without and with a whole core hole. Its electron leaves the cell, the valence electrons relax, and the atoms and the other core electrons are held. The hole has no spin, and there is no spin–orbit coupling. Such an energy holds a constant of the PAW file, so only its shift is given, from a reference in the same supercell. Our own code aligns each cell with the perfect one by its far atoms' core levels, and takes out the potential of a charged defect's images, as Kumagai and Oba's point charges (Phys. Rev. B 89, 195205) in the crystal's calculated static permittivity. Bader charges are from critic2, with the smooth valence density summed in the whole density's basins, so they can differ from all-electron ones. The warm-ups start from neutral atoms' density, which in a charged cell draws a harmless warning from VASP's mixer (BRMIX).", "definitions": "A positive shift is to a higher binding energy. It's that between two peaks of one sample, with one Fermi level, in the limit of few defects. A defect that moves the Fermi level also moves all the peaks together, which isn't counted. A charged defect's own potential is counted, with no screening by free carriers or by a nearby defect of the other sign. The initial-state part is from the Kohn–Sham core level in the ground state, and the screening part is the rest, which is negative where the electrons screen the hole better than at the reference. The final state is the one that an SCF with a closed shell reached, and there are no satellites, widths or intensities. Few atoms lie beside a dilute defect, so a shift doesn't show that its peak could be seen. A small v is a vacancy.", "lab_check": "This method missed its lab check, whose mark was a mean miss of 25%. On 36 shifts of a host's atom with one or two known bonds changed, r²SCAN's mean miss was 0.63 eV, or 56% of the measured shifts' mean size (59% in HSE06 and 52% in PBEsol). Of the 34 that were measured at 0.3 eV or more, it gave 33 the right sign and 1 almost no shift, but it gave the smaller shift of Si–H in silicon the wrong sign. All are lines of O, C, Si, Ge or As, so no metal's line was checked, and none was measured at a lone defect in a bulk crystal. They are of the same bond at a surface, at an interface or in a film, where its strain, screening and charge differ. Our shift was too large in 13 of the 14 where our defect was charged (mostly O–H), and too small in 15 of the 22 where it was neutral. On 6 shifts between two forms of a guest, mostly in heavily doped or implanted samples, r²SCAN's mean miss was 2.55 eV (89%), with every sign right. Most of that miss is from two shifts in SiO₂ between forms of opposite charge, which it made about 2.5 times too large.", "known_error": "In our tests in r²SCAN, a cell about twice as large moved 35 shifts at 16 charged defects by a mean 0.02 eV (1.5% of their mean size) and at most 0.08, and 12 shifts at 6 neutral ones by a mean 0.04 eV (6%) and at most 0.15, at a deep defect in silicon. A cutoff of 600 eV with harder PAW files for the light elements moved 20 shifts by a mean 0.01 eV (0.7%). Like atoms' core levels in the perfect cells differ by up to 0.04 eV, and mostly by under 0.01, so a shift of under 0.1 eV means little. Searching 61 defects again, with three times the random moves, found a lower state at 7 of their 183 stable charges (4%).", "notes": ["H has no core level.", "In our tests on a few gas molecules, the frozen core of this PAW file for Al put two Al 2p shifts a mean 0.15 eV (12%) off all-electron ΔSCF's in PySCF."], "lines": [{"line": "C 1s", "atom": "C1", "which": "the defect's own C", "neighbours_in_r²SCAN": "1 H at 1.09 Å and 4 Al at 1.94 to 1.99 Å", "Bader_charge_in_r²SCAN_e": -2.27, "against": "the line of C_N(-1) in the same crystal", "shift_eV": {"r²SCAN": 2.34, "HSE06": 2.3, "PBEsol": 2.17}, "agreement_between_methods": "The three methods agree on the sign. They span 0.17 eV, or 7% of their mean size.", "parts_in_r²SCAN_eV": {"initial_state": 2.08, "screening": 0.26}, "alignment_and_images_included_in_r²SCAN_eV": 0.43, "reference_sites_in_r²SCAN": [{"neighbours": "4 Al at 1.89 to 1.91 Å", "Bader_charge_e": -2.94}]}, {"line": "Al 2p", "atom": "Al3", "which": "the Al whose bonds the defect changes most, or one of several such, which is on or near a site of its own, 1.9 Å from the nearest part of the defect", "neighbours_in_r²SCAN": "3 N at 1.89 to 1.90 Å and 1 C at 1.94 Å", "Bader_charge_in_r²SCAN_e": 2.39, "against": "the line of Al in the perfect crystal", "shift_eV": {"r²SCAN": 0.1, "HSE06": 0.11, "PBEsol": 0.07}, "agreement_between_methods": "The three methods don't settle the sign, as at least one is within 0.1 eV of zero. They span 0.04 eV.", "parts_in_r²SCAN_eV": {"initial_state": 0.16, "screening": -0.06}, "alignment_and_images_included_in_r²SCAN_eV": 0.02, "reference_sites_in_r²SCAN": [{"neighbours": "4 N at 1.89 to 1.90 Å", "Bader_charge_e": 2.4}]}, {"line": "N 1s", "atom": "N17", "which": "of the N at and around the defect, the one with the largest initial-state shift, which is on or near a site of its own, 3.2 Å from the nearest part of the defect", "neighbours_in_r²SCAN": "4 Al at 1.87 to 1.89 Å", "Bader_charge_in_r²SCAN_e": -2.4, "against": "the line of N in the perfect crystal", "shift_eV": {"r²SCAN": -0.04, "HSE06": -0.04, "PBEsol": -0.04}, "agreement_between_methods": "The three methods agree that it's within 0.1 eV of zero. They span 0.00 eV.", "parts_in_r²SCAN_eV": {"initial_state": -0.05, "screening": 0.01}, "alignment_and_images_included_in_r²SCAN_eV": 0.02, "reference_sites_in_r²SCAN": [{"neighbours": "4 Al at 1.89 to 1.90 Å", "Bader_charge_e": -2.4}]}], "structure_in_r²SCAN": {"shape": "One C lies on a 4-fold site of N, with 1 H at 1.09 Å and 4 Al at 1.94 to 1.99 Å. One H lies between the sites, with 1 C at 1.09 Å, 3 Al at 1.96 to 1.99 Å and 2 N at 2.27 Å. Those two atoms are 1.09 Å apart.", "largest_force_eV_per_Å": 0.02, "triplet_above_the_closed_shell_at_this_structure_and_k_point_eV": 5.49, "nearest_and_most_shifted_atoms": {"columns": "atom, x, y and z (Å from the defect's middle), Bader charge (e), and initial-state shift (eV; Al 2p, C 1s and N 1s) from its own site in the perfect crystal, or for one of the defect's own atoms from its reference", "rows": ["C1 0.000 -0.515 0.183 -2.27 +2.08", "H2 0.000 0.515 -0.182 -0.07 –", "Al3 0.000 -2.366 0.777 +2.39 +0.16", "Al4 1.654 0.314 0.859 +2.38 -0.11", "Al5 -1.655 0.314 0.860 +2.38 -0.12", "Al6 0.000 -0.635 -1.807 +2.38 -0.07", "N7 1.569 2.104 0.210 -2.39 +0.04", "N8 -1.571 2.104 0.210 -2.39 +0.04", "N9 1.563 0.305 -2.321 -2.40 -0.05", "N10 -1.563 0.305 -2.321 -2.40 -0.05", "Al11 -0.001 2.995 0.800 +2.40 +0.08", "Al12 1.561 2.093 -1.701 +2.40 +0.05", "Al13 -1.562 2.093 -1.700 +2.40 +0.05", "Al14 -0.001 -0.577 3.267 +2.40 +0.08", "N15 0.000 -2.373 2.681 -2.40 +0.01", "N16 1.582 0.320 2.738 -2.40 -0.02", "N17 0.000 -2.424 -2.336 -2.40 -0.05", "Al18 4.682 0.314 0.796 +2.40 -0.06", "Al19 -4.683 0.314 0.795 +2.40 -0.06"]}, "references": {"C_N(-1)": "One C lies on a 4-fold site of N, with 4 Al at 1.89 to 1.91 Å."}, "primitive_cell_Å": ["3.1071 0.0000 0.0000", "-1.5536 2.6908 0.0000", "0.0000 0.0000 4.9789"], "supercell_matrix": [[-4, 0, 0], [1, -2, 2], [2, 5, 0]], "nearest_image_Å": 12.4}, "run_times": ["r²SCAN relaxation in VASP, with core levels and a triplet's single point, 2 runs (160 to 161 atoms): 406 to 614 s each on 16 vCPUs (AMD EPYC).", "r²SCAN relaxation of the perfect cell in VASP, with core levels (160 atoms): 205 s on 16 vCPUs (AMD EPYC).", "r²SCAN single point in VASP, and its Bader charges in critic2, 3 runs (160 to 161 atoms): 245 to 312 s each on 16 vCPUs (AMD EPYC).", "r²SCAN single points without a core hole and with each, in VASP, from a semilocal warm-up, 4 runs (160 to 161 atoms): 252 to 1,010 s each on 16 vCPUs (AMD EPYC, Intel Xeon).", "HSE06 single point without a core hole, in VASP, from a semilocal warm-up, 3 runs (160 to 161 atoms): 595 to 636 s each on 16 vCPUs (AMD EPYC, Intel Xeon).", "HSE06 single point with a core hole, in VASP, from a semilocal warm-up, 6 runs (160 to 161 atoms): 334 to 589 s each on 16 vCPUs (AMD EPYC, Intel Xeon).", "PBEsol single points without a core hole and with each, in VASP, from a semilocal warm-up, 4 runs (160 to 161 atoms): 89 to 293 s each on 16 vCPUs (AMD EPYC, Intel Xeon).", "PBEsol single point without a core hole, in VASP, from a semilocal warm-up (160 atoms): 59 s on 16 vCPUs (Intel Xeon)."]}